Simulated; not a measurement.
{"formula": "Li4SmTm3Te8", "space_group": "R-3m", "property": "refractive index and optical absorption", "method": {"name": "r²SCAN+rVV10 by independent particles, moved to HSE06's gap, without excitons, local fields, phonons or spin–orbit coupling", "program": "our DFT code", "known_error": "We have no test with 4f electrons held in the core, and in our tests on 54 other crystals with direct gaps over 1.2 eV, it missed the refractive index measured below the gap by 3% on average."}, "notes": ["If p, d or f levels of Te form a band edge, spin–orbit coupling mixes them, which can brighten a weak or forbidden transition, though not one that parity forbids. The 4f electrons of Sm and Tm are held in the core, so every transition from or to them is missing, and the real crystal can absorb light below these onsets.", "The onsets share the error of HSE06's gap. In our tests on six semiconductors with 4f electrons in the core, HSE06's gap was narrower than the measured one, mostly an edge of absorption, by 0.35 eV on average and by up to 0.6.", "The remaining notes are on the crystal's structure and ground state.", "Sm and Tm are calculated as trivalent, with their 4f electrons held in the core, so those moments and levels are left out. Their PAW files are pslibrary's, regenerated with an added f projector that was set by agreement with VASP.", "Sm's empty 4f level may really lie below the conduction band, and narrow the gap. Tm's empty 4f level may really lie below the conduction band, and narrow the gap.", "The gap in r²SCAN+rVV10 is typically 20 to 30% too narrow, by our tests.", "With spin–orbit coupling a gap in r²SCAN+rVV10 is usually too narrow, so it needn't be nearer the real one than the gap without.", "The ground state's values with spin–orbit coupling are our DFT code's without it, plus the changes that VASP finds in r²SCAN, since our DFT code can't add it with our PAW files that hold 4f electrons in the core."], "caution": "Some of these results are doubtful; see the notes after them.", "values": {"refractive_index_at_long_wavelengths": 2.77, "electronic_permittivity": 7.68, "refractive_index_at_589_nm": 3.15, "refractive_index_at_589_nm_by_polarisation": {"across c": 3.24, "along c": 2.96}, "birefringence_at_long_wavelengths": 0.139, "birefringence_at_589_nm": 0.275, "abbe_number": null, "onset_of_direct_absorption_at_1_per_μm_eV": 2.78, "onset_above_band_gap_eV": 1.21, "onset_of_direct_absorption_at_10_per_μm_eV": 2.89, "direct_absorption_at_589_nm_per_μm": 0.18, "efficiency_of_an_ideal_solar_cell_0.5_μm_thick_by_direct_absorption_percent": 8.2}, "structure": {"cell": {"a": 8.603, "c": 21.017}, "sites": [["Li", "3a", 0, 0, 0], ["Li", "9e", 0.5, 0, 0], ["Sm", "3b", 0, 0, 0.5], ["Tm", "9d", 0.5, 0, 0.5], ["Te", "6c", 0, 0, 0.2502], ["Te", "18h", 0.1632, 0.8368, 0.0818]], "relaxed_in": "r²SCAN+rVV10", "starting_structure": "a calculated one from the Alexandria database"}, "ground_state": {"method": "r²SCAN+rVV10", "program": "our DFT code", "energy_above_hull_meV_per_atom": 6, "magnetic_order_without_4f_moments": "none"}, "notes_on_the_results": {"notes": ["Every transition is moved up by 0.32 eV, which makes the least direct gap 1.57 eV, as in HSE06. That is also its band gap. The calculated cell is nearly 4 copies of a smaller one, whose bands it folds together, so the least direct gap here may be an indirect gap of that smaller cell.", "The transition across r²SCAN+rVV10's least direct gap, at Γ in this cell's folded zone, is weak: its Kane energy 2|p|²/m is 0.02 eV, as a mean over polarisations. Several states lie at each end, and the Kane energy is summed over those at one end. The first transition at that point whose mean Kane energy is 1 eV or more lies 1.29 eV higher.", "Direct absorption that is under 1 per μm, but can still matter in a thick piece, begins at the least direct gap of 1.57 eV.", "The polarisations' onsets lie close together: their spread, from where one reaches 1 per μm to where all do, is 0.04 eV.", "Up to 9 eV, the mean ε₂, smoothed by 0.1 eV, has peaks of 17 at 3.1 eV and 12 at 5.8 eV.", "Light of 589 nm lies above the direct gap, so the index there is the real part of a complex one, which we haven't tested and which can change fast with the wavelength. The mean index rises by 0.4745 from 656 to 486 nm, for an Abbe number of 4.5, which doesn't count, since the crystal absorbs at or near those wavelengths.", "Sunlight (AM1.5G) offers 26.5 mA/cm² above the band gap of 1.57 eV, of which a film 500 nm thick on a mirror, with no reflection at its front, absorbs 7.2. With only the radiative loss of a perfect absorber with that gap, a film's efficiency would be 8.2%.", "Spin–orbit coupling, which is left out, narrows the band gap by an estimated 0.30 eV, and may move the onsets by as much. The absorption at 589 nm could then be much stronger. A solar cell's efficiency could be far from this one.", "The remaining notes are on the crystal's structure and ground state.", "The ground state's band edges weren't searched for again with spin–orbit coupling, so its gap with that may be too wide."]}, "run_times": {"this_property": ["Our DFT code, HSE06 single point with band energies (16 atoms, 50 k-points, bands at 1 k-point): 3.8 min on 16 vCPUs (Intel Xeon).", "Our DFT code, r²SCAN+rVV10 single point with independent-particle optics (16 atoms, 50 k-points, 192 bands, k·p interpolation between the k-points): 3.9 min on 4 vCPUs (Intel Xeon).", "Our DFT code, r²SCAN+rVV10 single point with independent-particle optics (16 atoms, 50 k-points, 1 k-point for the optics, 45 empty bands): 77 s on 4 vCPUs (Intel Xeon).", "Together these used 81 vCPU-minutes."]}}